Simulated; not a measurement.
{"formula": "W5B21", "space_group": "P6_3/m", "property": "relaxed structure and ground state", "method": {"name": "r²SCAN+D4", "program": "dft", "in_general": "The crystal is relaxed with density functional theory in a plane-wave PAW code, using r²SCAN+D4, with spin. That is r²SCAN, a meta-GGA functional, with the D4 correction for dispersion forces. DFT starts from a learned potential's guess (PET-MAD or PET-OMat) where that lies near the starting structure, and from the starting structure too where the guess goes far. A few collinear magnetic orders are tried wherever a moment survives, and the relaxation keeps the starting symmetry unless such an order lowers it. All this is at 0 K, for perfectly ordered crystals, without zero-point energy, spin–orbit coupling or a Hubbard U. D4 adds an attraction between pairs of atoms, whose strength goes by their elements, their numbers of neighbours and their estimated charges, and a term for triples. For many elements the pairs' strength can change abruptly with the number of neighbours, which put steps of up to 40 meV per atom in the energies of their measured crystals as we scaled the cells. Such steps turned up with Be, Na, Mg, K, Ca, Cr, Mn, Fe, Co, Ni, Rb, Sr, Tc, Ru, Pd, In, Sn, Cs, Ba, Eu, Re, Os, Tl and Pb, though seldom with some of them. Smaller ones, of up to about 7 meV per atom, also turned up with some of the other elements, most often Mo and W.", "caveats": ["The compound usually called WB₄ is really about WB₄.₂, with triangles of B in place of a third of the W on one site, at random. This is an ordered model of it. Stoichiometric WB₄, made under high pressure, is calculated apart."]}, "values": {"volume_Å3_per_atom": 8.44, "density_g_per_cm3": 8.67, "formation_energy_eV_per_atom": -0.238, "band_gap_eV": 0.0, "magnetic_order": "none"}, "structure": {"cell": {"a": 8.949, "c": 6.329}, "sites": [["W", "2a", 0, 0, 0.25], ["W", "2c", "1/3", "2/3", 0.25], ["W", "6h", -0.0017, 0.3353, 0.25], ["B", "6h", 0.5477, 0.3362, 0.25], ["B", "12i", 0.1107, 0.2226, 0.0019], ["B", "12i", 0.1109, 0.5539, -0.005], ["B", "12i", 0.2197, 0.4438, -0.0037]], "relaxed_in": "r²SCAN+D4", "starting_structure": "a guess, made by ordering the partly filled sites of the structure that Lech et al. measured in 2015", "before_relaxation": {"space_group": "P6_3/m", "cell": {"a": 9.008, "c": 6.336}, "sites": [["W", "2a", 0, 0, 0.25], ["W", "2c", "1/3", "2/3", 0.25], ["W", "6h", 0, 0.3333, 0.25], ["B", "6h", 0.5479, 0.3333, 0.25], ["B", "12i", 0.1106, 0.2211, 0], ["B", "12i", 0.1122, 0.5561, 0], ["B", "12i", 0.2228, 0.4455, 0]]}}, "notes_on_the_results": {"notes": ["Relaxed W₅B₂₁: space group P6_3/m, 52 atoms in the primitive cell, 8.44 Å³ per atom, 8.67 g/cm³", "Neighbours: W1 and W2 have 12 B at 2.33 to 2.36 Å and 3 W at 2.98 to 3.01 Å. W3 has 14 B at 2.30 to 2.62 Å and 2 W at 2.98 and 3.01 Å. B1 has 6 B (2 at 1.81, 2 at 1.84 and 2 at 1.87 Å) and 2 W at 2.57 and 2.62 Å. B2 has 3 B (1 at 1.71 and 2 at 1.73 Å) and 4 W (1 at 2.33, 2 at 2.35 and 1 at 2.36 Å). B3 and B4 have 4 B at 1.70 to 1.84 Å and 3 W at 2.30 to 2.36 Å.", "Formation energy: −0.238 eV per atom, from bcc W (space group Im-3m) and α-rhombohedral B (space group R-3m).", "Magnetism: no moments. No lower state came from starting with parallel or opposed spins.", "Band gap (r²SCAN+D4): none, so it is a metal. The density of states at the Fermi level, averaged over about 0.1 eV, is 0.11 per eV per atom."]}, "run_times": {"this_calculation": ["The learned potential PET-MAD, first guess at the structure, which DFT may not use (52 atoms): 17 s on 4 vCPUs (Intel Xeon).", "r²SCAN+D4 single point, 11 runs: from 8 s (52 atoms, 96 k-points, light settings) to 39 s (52 atoms, 96 k-points, spin-polarised, light settings) on 16 vCPUs (AMD EPYC), summing to 3.9 min.", "r²SCAN+D4 relaxation (52 atoms, 150 k-points, 6 steps): 19 s on 16 vCPUs (AMD EPYC).", "r²SCAN+D4 single point with band energies (52 atoms, 175 k-points, bands at 96 k-points): 29 s on 16 vCPUs (AMD EPYC).", "Together these used 77 vCPU-minutes."]}}